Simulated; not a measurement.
{"formula": "Ti6InGa2", "space_group": "P4_2/mnm", "property": "relaxed structure and formation energy", "method": {"name": "r²SCAN", "program": "dft", "known_error": "On alloys and other crystals with few anions or none in our tests, it missed measured formation enthalpies by 0.05 eV per atom and volumes by 1.5% on average. Its competing phases and elements may have used any of our builds. Put on one zero, their energies agreed within 0.13 meV per atom in nine of ten, but about one magnetic run in fifty ended in another state."}, "notes": ["A learned potential took the relaxation's first steps, and DFT finished it. No distortion of lower symmetry was looked for, except any that an order of spins or orbitals brings, so the crystal may be unstable against one.", "The hull is built from a list of measured and predicted phases of these elements, in the same method. Most of those were relaxed by a learned potential and then loosely by DFT, which in a few left the potential's cell as it was.", "In our tests the cohesive energies of 22 transition metals missed by 0.4 eV per atom on average, and a compound carries its elements' errors in proportion.", "The states at the Fermi level are averaged over about 0.1 eV.", "A label such as Ti1 counts that element's sites, in the structure's order.", "The formation energy is relative to ω-Ti (lower in r²SCAN than its usual form), tetragonal In and α-Ga.", "Our list of phases has no other structure of this formula, so none was compared.", "r²SCAN can give a metal moments that are too large, or that the real one lacks, and can choose the wrong order."], "caution": "Some of these results are doubtful; see the notes after them.", "structure": {"cell": {"a": 8.84, "c": 3.936}, "sites": [["Ti", "4f", 0.3314, 0.3314, 0], ["Ti", "8i", 0.0138, 0.6643, 0], ["In", "2a", 0, 0, 0], ["Ga", "4g", 0.3274, 0.6726, 0]], "relaxed_in": "r²SCAN", "before_relaxation": {"source": "a calculated one from the Alexandria database", "space_group": "P4_2/mnm", "cell": {"a": 8.791, "c": 3.989}, "sites": [["Ti", "4f", 0.33, 0.33, 0], ["Ti", "8i", 0.0122, 0.6619, 0], ["In", "2a", 0, 0, 0], ["Ga", "4g", 0.3269, 0.6731, 0]]}}, "values": {"formation_energy_eV_per_atom": -0.309, "energy_above_hull_meV_per_atom": 75, "cohesive_energy_eV_per_atom": 4.33, "band_gap_eV": 0.0, "states_at_fermi_level_per_eV_per_atom": 0.39, "unenhanced_sommerfeld_coefficient_mJ_per_K2_per_mol_of_atoms": 0.93, "density_g_per_cm3": 5.85, "volume_Å3_per_atom": 17.09, "magnetic_order": "antiferromagnetic", "kind_of_order_is_decided_in_this_method": true, "net_moment_μB_per_formula_unit": 0.0, "dimensions_of_bonding": 3, "is_polar": false, "nearest_neighbours_Å": {"Ti–Ga": 2.77, "Ti–In": 2.88}, "neighbours": {"Ti1": "4 Ga (2 at 2.80 and 2 at 3.02 Å), 6 Ti (4 at 2.82 and 2 at 3.05 Å) and 2 In at 2.88 Å [cuboctahedron]", "Ti2": "3 Ga (1 at 2.77 and 2 at 2.94 Å), 8 Ti at 2.82 to 3.05 Å and 1 In at 2.97 Å [cuboctahedron]", "In": "8 Ti (4 at 2.88 and 4 at 2.97 Å) and 4 Ga at 2.92 Å [cuboctahedron]", "Ga": "10 Ti at 2.77 to 3.02 Å and 2 In at 2.92 Å [cuboctahedron]"}, "shortest_distances_of_other_pairs_Å": {"In–In": 3.94, "Ga–Ga": 3.94}, "lowest_mixture_of_other_formulas": [{"formula": "Ti5Ga3", "space_group": "I4/mcm", "share_of_atoms": 0.593, "formation_energy_eV_per_atom": -0.507, "structure_is_from": "the Materials Project"}, {"formula": "Ti3In", "space_group": "I4/mmm", "share_of_atoms": 0.296, "formation_energy_eV_per_atom": -0.197, "structure_is_from": "the Materials Project"}, {"formula": "Ti2In", "space_group": "I4/mmm", "share_of_atoms": 0.111, "formation_energy_eV_per_atom": -0.227, "structure_is_from": "OQMD"}], "energy_above_that_mixture_meV_per_atom": 75}, "notes_on_the_results": {"notes": ["In its magnetic order, a distortion shifts atoms by up to 0.02 Å, which is averaged out in the structure that is given."]}, "run_times": {"relaxation_and_ground_state": ["The learned potential PET-MAD, first guess at the structure, which DFT may not use (18 atoms): 16 s on 4 vCPUs (Intel Xeon).", "r²SCAN single point, 3 runs (18 atoms): from 20 s (160 k-points, light settings) to 30 s (32 k-points, spin-polarised) on 4 vCPUs (Intel Xeon), summing to 75 s.", "r²SCAN single point, 18 runs (spin-polarised): from 11 s (18 atoms, 180 k-points, light settings) to 1.7 min (18 atoms, 288 k-points) on 16 vCPUs, summing to 15 min.", "r²SCAN relaxation, 3 runs (18 atoms, 126 k-points, spin-polarised): from 39 s to 91 s (both of those: 6 steps) on 16 vCPUs (Intel Xeon), summing to 2.9 min.", "r²SCAN single point with band energies (18 atoms, 288 k-points, bands at 158 k-points, spin-polarised): 2.4 min on 16 vCPUs (Intel Xeon).", "Together these used 5.4 vCPU-hours."]}}